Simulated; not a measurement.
{"formula": "Au8Zn2Sb", "space_group": "C2/m", "property": "plasma frequency and Fermi velocity", "method": {"name": "r²SCAN", "program": "The DFT code and BoltzTraP2 26.3.1", "known_error": "In our tests on 28 metals, its plasma frequencies missed the measured ones by 13% in the median and were mostly too high, most of all in the magnets Fe and FeSn, at 1.7 and 2.6 times the measured."}, "notes": ["BoltzTraP2 interpolated the bands from 2269 irreducible k-points. The sums over the Fermi surface are at 300 K, without spin–orbit coupling. The plasma frequency is Drude's, unscreened. All electrons are taken to have one mean free path λ, which isn't calculated. Correlations that make electrons heavier are left out."], "structure": {"cell": {"a": 15.858, "b": 3.885, "c": 6.624, "beta": 105.1}, "sites": [["Au", "4i", 0.098, 0, 0.4557], ["Au", "4i", 0.1767, 0, 0.9368], ["Au", "4i", 0.3258, 0, 0.7448], ["Au", "4i", 0.4557, 0, 0.2798], ["Zn", "4i", 0.2921, 0, 0.3316], ["Sb", "2a", 0, 0, 0]], "relaxed_in": "r²SCAN", "starting_structure": "a calculated one from the Alexandria database"}, "values": {"plasma_frequency_eV": 5.6, "rms_fermi_velocity_1e5_m_per_s": 9.05, "resistivity_times_mean_free_path_1e-16_ohm_m2": 14.9, "lowest_plasma_frequency_eV": 5.53, "highest_plasma_frequency_eV": 5.69, "resistivity_times_mean_free_path_along_best_axis_1e-16_ohm_m2": 14.6, "resistivity_times_mean_free_path_along_worst_axis_1e-16_ohm_m2": 15.3}, "ground_state": {"method": "r²SCAN", "program": "dft", "energy_above_hull_meV_per_atom": 53, "magnetic_order": "none"}, "notes_on_the_results": {"notes": ["The plasma frequency is 5.69 eV along b, 5.58 at 17° from the normal to the ab plane and 5.53 at 17° from a, with a root mean square of 5.60. On their own k-mesh, these sums have 0.26 states per eV and atom at the Fermi level.", "The resistivity times λ is 14.6 × 10⁻¹⁶ Ω m² along b, 14.7 at 12° from [101] and 15.3 at 21° from c, with a harmonic mean of 14.9."]}, "run_times": {"this_property": ["r²SCAN single point with band energies, 9 runs (11 atoms, 240 k-points): from 15 s (bands at 313 k-points) to 29 s (bands at 854 k-points) on 16 vCPUs (AMD EPYC), summing to 3.2 min.", "BoltzTraP2, band interpolation and Boltzmann transport, 4 runs (11 atoms, 5 bands): from 10 s (112 irreducible k-points) to 28 s (2,269 irreducible k-points) on 4 vCPUs (Intel Xeon), summing to 59 s.", "Together these used 56 vCPU-minutes."]}}